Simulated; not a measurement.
{"kind": "the pinning of a ferroelectric domain wall by a point defect", "material": "Hf₀.₅Zr₀.₅O₂ (ordered, in planes that alternate along c)", "phase": "the polar orthorhombic phase (Pca2₁), with its long axis a, its polar and spacer layers of oxygen stacked along b, and its polar axis c. Its non-polar parent is taken as the cubic fluorite", "condition": "on its own relaxed lattice", "wall": "180° wall on (010), with the tetragonal pattern reversed and the polar layers in register, which is locally Pbca", "domains": "B is A under the operation (a,b,−c) about a cation's site of the cubic fluorite. The tetragonal pattern is the oxygen columns' alternating shift along a.", "route": "As the wall moves, the threefold oxygens pass through the cations' plane, into the next tetrahedron along c. A layer that is half switched shears towards the monoclinic phase, and isn't counted as a form of this wall.", "defect": "a vacancy of O, neutral", "site": "at (0.25, 0.25, 0.25) of the non-polar parent's cell. The oxygen's site has 4 cation neighbours in A and 4 in B", "method": "Plane-wave PAW DFT at 0 K, with no applied field and no zero-point energy, in our DFT code, whose builds are named with the runs below. The main method is r²SCAN+rVV10, on whose forces the structures were relaxed. The periodic cell has 168 sites and two walls, and is 35 Å long. Its vectors are held at the clean cell's, midway through a step. The defect repeats every 7.3 Å along the wall, one to 53 Å², and every energy is for that area. One wall was put at 4 places, 5.0 Å apart. At each, the defect began on its own site, wherever the switching had carried that, and its diffusion wasn't searched. Deep in a domain the defect lies 10.1 Å or more from either wall. Each time DFT relaxed it, the learned potential PET-MAD then relaxed 11 shaken copies, and DFT tried the lowest other forms that it found, and those from the wall's other places, if any. PET-MAD also relaxed up to 20 starts each time with one nearby oxygen moved by about 1 Å. DFT tried up to three low forms from those, and any like forms from the other places, short of a hop, which lowered none of the structures. A wall's stated distance leaves out any slide or lean of under a fifth of a step. At its lowest place, the host's moves and any empty site count from a clean cell whose wall lies only about there, which can shift them by 0.1 Å or more. A climbing elastic band joins each place to the next. It began on the clean wall's path, and on another too where PET-MAD found a lower one from other orders of the moving rows. The values in r²SCAN, PBEsol, LDA and HSE06 are single points on the main method's structures, stretched to each one's own lattice, which tend to agree better than separate relaxations would. Our DFT code's energies are on a shifted 2×2×1 k-mesh, at a cutoff of 540 eV (510 in HSE06). Its search for lower electronic states was on for each of those points. They began as closed shells, and all of the main method's were also tested with spin.", "numerical_checks": "For 55 cases in AlN, GaN and ZnO, a cell of 1.5 or 2 times the area, with longer columns, changed 54 bindings by 0.012 eV on average (7% of their mean size, and 0.15 eV at most, though some under 0.04 eV rose by half or more), and one by 0.22 eV, or 46% (GaN's N vacancy with a charge of +3, which took another form in the wider cell). But the barrier through the defect, less the clean wall's, fell in 46 of the 47 that have one, on average by about 100% of its mean size, and in nine enough to change its sign. For three defects in PbTiO₃, at 2.25 times the area, those two changes were 27% and 87%. For six at HfO₂'s Pbca wall, at twice the area, they were 7% and 104%, and for a charged vacancy the second changed sign. At another of HfO₂'s (010) walls three bindings fell by 8 to 38%, most for a charged vacancy that had held the wall partway through a step. So barriers, and such bindings, hold only for the cell that is named. Other walls of fluorites, and the niobates, hadn't been compared so. In 16 cases VASP's bindings on the same structures differed by 4% on average. Three times as many shaken copies changed none of 15 defects in AlN, HfO₂ and PbTiO₃ by over 1 meV, but shakes can miss a lower form altogether. Only fluorites can have had such starts, and the method says if they did. ", "series": ["The 180° wall on (010), with the tetragonal pattern reversed and the polar layers in register, which is locally Pbca, moving so that the threefold oxygens pass through the cations' plane, into the next tetrahedron along c, in Hf₀.₅Zr₀.₅O₂ (ordered, in planes that alternate along c), on its own relaxed lattice, with a defect at (0.25, 0.25, 0.25) of the non-polar parent's cell, in a supercell of 168 sites, changing the defect", "The 180° wall on (010), with the tetragonal pattern reversed and the polar layers in register, which is locally Pbca, moving so that the threefold oxygens pass through the cations' plane, into the next tetrahedron along c, in Hf₀.₅Zr₀.₅O₂ (ordered, in planes that alternate along c), with a vacancy of O, neutral, at (0.25, 0.25, 0.25) of the non-polar parent's cell, changing the biaxial strain", "The 180° wall on (010), with the tetragonal pattern reversed and the polar layers in register, which is locally Pbca, moving so that the threefold oxygens pass through the cations' plane, into the next tetrahedron along c, with a vacancy of O, neutral, at (0.25, 0.25, 0.25) of the non-polar parent's cell, in a supercell of 168 sites, changing the crystal"], "lab_check": "No measured wall energy, barrier or binding energy was found for HfO₂ or ZrO₂, so these values are unchecked. Of the first twelve 180° walls calculated in Hf₀.₅Zr₀.₅O₂, the main method's lowest is the one that is locally Pbca, which is the one that has been imaged (PMC8814215). That is a weak test, since earlier calculations agree. A preprint's line scans find more La at two of HfO₂'s walls than in the domains (arXiv:2603.15041), and our mark, set beforehand, was that La paired with a vacancy binds by over 0.05 eV at more than half of the walls. It does so at four of the six that were calculated, one of them by only 0.07 eV, and the other two give no binding, since the vacancy hops. That too is weak, as it tests only a sign, and our rule for telling a hop was settled after those runs.", "frame": "The wall lies in the xy plane, with the domain A above it and B below, and a step moves it upwards, so that B grows. From the non-polar parent, A's cations are shifted against its anions towards +x, and B's towards −x, and at a 90° wall both towards +z as well. A row is a line of atoms along x.", "meanings": "The binding energy is how far the lowest of the wall's places lies below the defect deep in the domain that it prefers. It's about zero or negative for a defect that repels the wall. It's counted from the named site, and another may be far lower even in a domain. The highest climb is the largest rise from any place to a later one as the wall passes, where steps beyond those calculated are taken to have the clean barrier.", "binding_energy_eV": {"r²SCAN+rVV10": 0.002, "r²SCAN": 0.003, "PBEsol": 0.007, "LDA": 0.006, "HSE06": 0.002}, "energy_deep_in_B_less_that_deep_in_A_eV": {"r²SCAN+rVV10": -0.026, "r²SCAN": -0.025, "PBEsol": -0.03, "LDA": -0.033, "HSE06": -0.023}, "clean_wall's_barrier_eV": {"r²SCAN+rVV10": 0.743, "r²SCAN": 0.774, "PBEsol": 0.729, "LDA": 0.766, "HSE06": 0.849}, "barrier_of_the_step_through_the_defect_upwards_and_downwards_eV": {"r²SCAN+rVV10": [0.788, 0.79], "r²SCAN": [0.823, 0.822], "PBEsol": [0.77, 0.766], "LDA": [0.804, 0.802], "HSE06": [0.894, 0.894]}, "highest_climb_to_pass_the_defect_upwards_and_downwards_eV": {"r²SCAN+rVV10": [0.788, 0.79], "r²SCAN": [0.823, 0.822], "PBEsol": [0.77, 0.766], "LDA": [0.804, 0.805], "HSE06": [0.894, 0.894]}, "agreement": "Every method puts the defect's binding energy to the wall within 0.02 of zero. The methods agree on the sign of the barrier of the step through the defect, as the mean of its two directions, less the clean wall's, and span 24% of the largest value. The methods agree on the sign of the highest climb to pass the defect, in the harder direction, less the clean wall's barrier, and span 20% of the largest value.", "as_the_wall_passes": {"states": ["defect deep in A", "wall 5.0 Å below the defect", "top of band 1", "wall 0.0 Å below the defect", "top of band 2", "wall 5.0 Å above the defect", "top of band 3", "wall 10.1 Å above the defect", "defect deep in B"], "energies_eV": {"r²SCAN+rVV10": [0.0, -0.009, 0.694, -0.027, 0.761, -0.029, 0.724, -0.026, -0.026], "r²SCAN": [0.0, -0.01, 0.726, -0.028, 0.795, -0.027, 0.757, -0.024, -0.025], "PBEsol": [0.0, -0.01, 0.664, -0.037, 0.733, -0.033, 0.706, -0.03, -0.03], "LDA": [0.0, -0.01, 0.696, -0.039, 0.765, -0.037, 0.74, -0.034, -0.033], "HSE06": [0.0, -0.01, 0.803, -0.025, 0.869, -0.024, 0.836, -0.022, -0.023]}}, "in_r²SCAN+rVV10": {"clean_wall_energy_mJ_per_m2": -31, "single_domain": {"lattice_Å": {"a": 5.251, "b": 5.039, "c": 5.063}, "change_of_polarisation_as_the_wall_passes_by_Berry_phases_µC_per_cm2": 134.4}, "deep_in_A": {"a vacancy of O": {"distances_of_the_nearest_counter_ions_from_the_empty_site_Å": [2.07, 2.12, 2.23, 2.29]}, "furthest_move_of_a_host_atom": "O, by 0.08 Å"}, "deep_in_B": {"a vacancy of O": {"distances_of_the_nearest_counter_ions_from_the_empty_site_Å": [2.08, 2.13, 2.23, 2.27]}, "furthest_move_of_a_host_atom": "O, by 0.08 Å"}, "at_the_lowest_of_the_wall's_places": {"a vacancy of O": {"distances_of_the_nearest_counter_ions_from_the_empty_site_Å": [2.09, 2.14, 2.22, 2.27]}, "furthest_move_of_a_host_atom": "O, by 0.08 Å"}}, "from_the_last_filled_level_to_the_first_empty_one_on_the_k-mesh_deep_in_A_deep_in_B_and_at_the_lowest_place_eV": {"r²SCAN+rVV10": [1.8, 1.82, 1.84], "HSE06": [2.45, 2.46, 2.48], "with_the_walls_and_no_defect": {"r²SCAN+rVV10": 4.6, "HSE06": 5.72}}, "structure_in_r²SCAN+rVV10": {"about": "The atoms within 3.9 Å of the defect at the lowest of the wall's places, in Å from it.", "atoms": ["Hf -1.239 1.391 0.944", "Zr 1.234 1.088 -1.369", "Hf -1.253 -1.211 -1.380", "Zr 1.291 -1.583 0.981", "O -2.440 -0.157 0.023", "O 0.579 -0.712 -2.314", "O 2.488 -0.146 -0.001", "O 0.000 -2.574 -0.382", "O -0.003 2.621 -0.412", "O 0.639 1.843 1.876", "O 0.579 -0.738 2.687", "O -1.966 0.525 -2.384", "O -1.915 0.541 2.684", "O -1.922 -2.100 1.953", "O -2.512 2.458 -0.412", "O 2.552 2.477 -0.408", "O 0.568 1.908 -3.117", "O -2.511 -2.774 -0.408", "O 2.551 -2.793 -0.412"]}, "run_times": ["r²SCAN+rVV10 relaxation of the unit cell in our DFT code, with starts or steps proposed by the learned potential PET-MAD, and its Berry phases (12 atoms): 55 s on 8 vCPUs (AMD EPYC).", "r²SCAN+rVV10 relaxations and elastic bands of a clean wall in our DFT code, with starts or steps proposed by the learned potential PET-MAD (84 atoms): 2,424 s on 8 vCPUs (AMD EPYC).", "r²SCAN+rVV10 single points in our DFT code, with a search for lower electronic states (84 atoms): 437 s on 8 vCPUs (AMD EPYC).", "r²SCAN+rVV10 relaxations and elastic bands of the clean wall in the defect's cell, in our DFT code, with starts or steps proposed by the learned potential PET-MAD (168 atoms): 2,375 s on 16 vCPUs (AMD EPYC).", "r²SCAN+rVV10 relaxations of the defect with the wall at one place, in our DFT code, with starts or steps proposed by the learned potential PET-MAD, 6 runs (167 atoms): 198 to 476 s each on 16 vCPUs (AMD EPYC).", "r²SCAN+rVV10 relaxations in our DFT code, where the defect's forms at the wall's places differed, from each other's: 6 s on 16 vCPUs (AMD EPYC).", "a search by the learned potential PET-MAD for forms of the defect with one anion moved far, and r²SCAN+rVV10 relaxations in our DFT code of any low ones, 6 runs (167 atoms): 429 to 1,065 s each on 16 vCPUs (AMD EPYC, Intel Xeon, Intel Xeon 6975P-C).", "r²SCAN+rVV10 elastic bands of one step of the wall, in our DFT code, with starts or steps proposed by the learned potential PET-MAD, 3 runs (167 atoms): 1,189 to 3,768 s each on 16 vCPUs (AMD EPYC, Intel Xeon).", "r²SCAN+rVV10 single points in our DFT code, with a search for lower electronic states, 2 runs (167 to 168 atoms): 890 to 6,191 s each on 16 vCPUs (AMD EPYC).", "r²SCAN relaxation of the unit cell in our DFT code, with starts or steps proposed by the learned potential PET-MAD, and its Berry phases (12 atoms): 61 s on 8 vCPUs (AMD EPYC).", "r²SCAN single points in our DFT code, with a search for lower electronic states, 2 runs (167 to 168 atoms): 510 to 1,462 s each on 16 vCPUs (AMD EPYC).", "PBEsol relaxation of the unit cell in our DFT code, with starts or steps proposed by the learned potential PET-MAD, and its Berry phases (12 atoms): 62 s on 8 vCPUs (AMD EPYC).", "PBEsol single points in our DFT code, with a search for lower electronic states, 2 runs (167 to 168 atoms): 117 to 412 s each on 16 vCPUs (AMD EPYC).", "LDA relaxation of the unit cell in our DFT code, with starts or steps proposed by the learned potential PET-MAD, and its Berry phases (12 atoms): 55 s on 8 vCPUs (AMD EPYC).", "LDA single points in our DFT code, with a search for lower electronic states, 2 runs (167 to 168 atoms): 130 to 350 s each on 16 vCPUs (AMD EPYC).", "HSE06 relaxation of the unit cell in our DFT code, with starts or steps proposed by the learned potential PET-MAD (12 atoms): 60 s on 8 vCPUs (AMD EPYC).", "HSE06 single points in our DFT code, with a search for lower electronic states, 2 runs (167 to 168 atoms): 93 to 165 s each on one H200."]}